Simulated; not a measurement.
{"formula": "Ba5Bi3F", "space_group": "I4/mcm", "property": "electronic permittivity and Born charges", "method": {"name": "HSE06 perturbation theory, with the ions held, on the structure from r²SCAN+rVV10", "program": "dft", "known_error": "In our tests of HSE06 on 19 crystals without moments, the electronic permittivity was typically 2% from the measured one, and at worst 35% too low."}, "notes": ["The structure's stability wasn't tested in HSE06.", "The remaining notes are on the crystal's structure and ground state.", "The ground state's two gaps alone don't show whether spin–orbit coupling has inverted the bands.", "Without spin–orbit coupling, the gap in r²SCAN+rVV10 of a compound of Pb, Bi or Po can be far wider than the real one, as it is in PbTe and Bi₂Te₃.", "With spin–orbit coupling a gap in r²SCAN+rVV10 is usually too narrow, unless the bands are inverted, so it needn't be nearer the real one than the gap without."], "caution": "Some of these results are doubtful; see the notes after them.", "structure": {"cell": {"a": 9.54, "c": 15.502}, "sites": [["Ba", "4c", 0, 0, 0], ["Ba", "16l", 0.152, 0.652, 0.1434], ["Bi", "4a", 0, 0, 0.25], ["Bi", "8h", 0.3482, 0.8482, 0], ["F", "4b", 0, 0.5, 0.25]], "relaxed_in": "r²SCAN+rVV10", "starting_structure": "a calculated one from the Alexandria database"}, "values": {"electronic_permittivity": null, "refractive_index": null, "principal_refractive_indices": null, "birefringence": null, "reflectance_below_the_gap": null, "electronic_polarisability_Å3_per_formula_unit": null, "electronic_permittivity_tensor": null, "born_charges_e": null}, "ground_state": {"method": "r²SCAN+rVV10", "program": "dft", "energy_above_hull_meV_per_atom": 0, "magnetic_order": "none"}, "notes_on_the_results": {"notes": ["Those differ slightly, which adds to the error of any difference between the runs, and can by itself fail a check.", "The numbers that follow are only as calculated, and are too unsure to count as results. The response to a field didn't converge with the k-points of our usual mesh, and no finer one was run.", "Electronic permittivity ε∞, with the ions held: 9.51 in the plane of a and b and 8.52 along c, with a mean of 9.18. Well below the gap and above the vibrations, the mean gives a refractive index of 3.030, and the birefringence is 0.166, with the lower index for a field along c.", "Born charges in e, as means over directions: Ba1 +2.56, Ba2 +2.56, Bi1 −3.46, Bi2 −3.49 (principal values −3.99, −3.59 and −2.88), F −2.37 (principal values −2.78, −2.16 and −2.16).", "Where the gap without exact exchange is narrow or closed, as it is here, HSE06's electronic permittivity can be far off.", "Spin–orbit coupling more than halves the gap in r²SCAN+rVV10, so these values, which leave it out, may be far off."]}, "run_times": {"this_property": ["HSE06 single point (18 atoms, 16 k-points): 33 s on 16 vCPUs (AMD EPYC).", "HSE06 DFPT permittivity and Born charges with their ground state (18 atoms, 16 k-points): 23 min on 32 vCPUs (AMD EPYC).", "r²SCAN DFPT permittivity and Born charges with their ground state (18 atoms, 16 k-points): 2.6 min on 16 vCPUs (Intel Xeon).", "r²SCAN DFPT permittivity and Born charges with their ground state (18 atoms, 32 k-points, 686-point k-mesh for the density and further k-points of its own for the field's response): 5.5 min on 16 vCPUs (AMD EPYC).", "Together these used 14 vCPU-hours."]}}